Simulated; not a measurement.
{"formula": "KNaPuF6", "space_group": "P-31c", "property": "band gap", "method": {"name": "HSE06, without phonons or spin–orbit coupling", "program": "dft", "known_error": "We have no test on such magnets, and in our tests on four magnetic dioxides of actinides HSE06 missed the measured gap by 0.3 eV on average."}, "notes": ["HSE06's band edges were sought on its k-mesh, at points where the ground state's bands lie at or near their edges, and where its own levels pointed to a narrower gap. So a place that symmetry doesn't fix is usually taken from those bands, and is only rough.", "Spin–orbit coupling, which is left out, splits a partly filled f shell, and may change this gap markedly.", "Coordinates of k are in the reciprocal axes of the conventional cell.", "The remaining notes are on the crystal's structure and ground state.", "A partly filled 5f shell has several states in r²SCAN, and a calculation can end in one that is up to 0.1 eV per atom above the lowest, with another gap and another ranking of the magnetic orders.", "r²SCAN puts the filled 5f levels of plutonium too high and the empty ones too low, so the real gap may be much wider than r²SCAN's, as it was by 1.5 to 2 eV in our tests of three dioxides.", "r²SCAN can choose the wrong magnetic order, or give one to a crystal that really has none."], "caution": "The crystal's structure or ground state is in some doubt; see the notes after the results.", "structure": {"cell": {"a": 6.022, "c": 10.628}, "sites": [["K", "2b", 0, 0, 0], ["Na", "2c", "1/3", "2/3", 0.25], ["Pu", "2d", "2/3", "1/3", 0.25], ["F", "12i", 0.0176, 0.3728, 0.6431]], "relaxed_in": "r²SCAN", "starting_structure": "a calculated one from the Alexandria database"}, "values": {"band_gap_eV": 3.97, "gap_type": "direct", "valence_top_at": "near k = (0.17, 0.17, 0)", "conduction_bottom_at": "near k = (0.17, 0.17, 0)", "least_direct_gap_eV": 3.97, "band_gap_with_spin_orbit_eV": null}, "ground_state": {"method": "r²SCAN", "program": "dft", "energy_above_hull_meV_per_atom": 95, "band_gap_eV": 1.49, "band_gap_with_spin_orbit_eV": 1.28, "magnetic_order": "ferromagnetic", "kind_of_order_is_decided_in_this_method": false}, "notes_on_the_results": {"notes": ["Both edges belong to the majority spin.", "The valence bands are as high at Γ, to within 0.01 eV.", "HSE06 with spin–orbit coupling isn't set up here for magnets. The change that the coupling makes in r²SCAN would leave a gap of 3.76 eV, but what it does to this partly filled shell there needn't hold in HSE06.", "The remaining notes are on the crystal's structure and ground state.", "The crystal lies 95 meV per atom above another structure of this formula, one built by analogy with a form of KNaThF₆, in space group P-3.", "The ground state's moments on plutonium are the spins alone, without the orbital moments that spin–orbit coupling brings. The real moments on plutonium, and their order, may be quite different, or they may vanish.", "The magnetic order is undecided, since the lowest states are too close to rank with confidence.", "A distortion to a lower symmetry strains the crystal by up to 1.5% and shifts atoms by up to 0.05 Å, which is averaged out in the structure that is given."]}, "run_times": {"this_property": ["HSE06 single point with band energies, 2 runs (18 atoms, 24 k-points, bands at 4 k-points, spin-polarised): 9.7 to 14 min each on 16 vCPUs (Intel Xeon).", "PBEsol+U single point, 2 runs (18 atoms, 12 k-points, spin-polarised): 22 to 23 s each on 4 vCPUs (Intel Xeon).", "PBEsol+U search for the lowest filling of the orbitals (18 atoms, 12 k-points, spin-polarised, light settings): 1.9 min on 4 vCPUs (Intel Xeon).", "Together these used 6.4 vCPU-hours."]}}